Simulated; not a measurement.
{"formula": "C8H9NS", "space_group": "P2_1/c", "property": "band gap", "method": {"name": "HSE06, without phonons or spin–orbit coupling, but for the values that name the coupling", "program": "dft", "known_error": "In our tests on crystals of molecules or rare-gas atoms, HSE06's gap was 2 to 4.6 eV narrower than our G₀W₀'s and 3.8 narrower than one measured band gap, though 0.3 above one edge of absorption."}, "notes": ["HSE06's band edges were sought on its k-mesh, at points where the ground state's bands lie at or near their edges, and where its own levels pointed to a narrower gap. So a place that symmetry doesn't fix is usually taken from those bands, and is only rough.", "Coordinates of k are in the reciprocal axes of the conventional cell."], "structure": {"cell": {"a": 7.054, "b": 10.783, "c": 9.635, "beta": 95.25}, "sites": [["C", "4e", 0.036, 0.0314, 0.186], ["C", "4e", 0.0747, 0.6937, 0.1145], ["C", "4e", 0.1104, 0.1458, 0.3972], ["C", "4e", 0.1455, 0.5828, 0.3285], ["C", "4e", 0.1675, 0.061, 0.2985], ["C", "4e", 0.202, 0.6636, 0.2278], ["C", "4e", 0.2452, 0.1944, 0.5122], ["C", "4e", 0.3578, -0.0018, 0.3141], ["H", "4e", 0.0774, 0.5346, 0.6095], ["H", "4e", 0.1168, 0.7563, 0.0346], ["H", "4e", 0.1151, 0.0931, 0.6536], ["H", "4e", 0.2455, 0.5569, 0.4159], ["H", "4e", 0.2978, 0.1867, 0.7258], ["H", "4e", 0.3444, 0.7022, 0.2374], ["H", "4e", 0.3482, 0.5906, 0.8687], ["H", "4e", 0.4078, 0.5211, 0.7124], ["H", "4e", 0.4651, 0.054, 0.3738], ["N", "4e", 0.2175, 0.1563, 0.6388], ["S", "4e", 0.4125, 0.203, 0.9775]], "relaxed_in": "r²SCAN+rVV10", "starting_structure": "a measured one from the Crystallography Open Database"}, "values": {"band_gap_eV": 4.07, "gap_type": "indirect, but nearly direct", "valence_top_at": "Γ", "conduction_bottom_at": "near k = (0, 0.25, 0.33)", "least_direct_gap_eV": 4.09, "least_direct_gap_at": "Γ", "band_gap_with_spin_orbit_eV": 4.07}, "ground_state": {"method": "r²SCAN+rVV10", "program": "dft", "energy_above_hull_meV_per_atom": 137, "band_gap_eV": 3.19, "magnetic_order": "none"}, "notes_on_the_results": {"notes": ["At their nearest, the two edges' k-points lie 0.26 Å⁻¹ apart.", "Spin–orbit coupling doesn't change the gap in r²SCAN on this structure, and so is taken not to change HSE06's."]}, "run_times": {"this_property": ["HSE06 single point with band energies (76 atoms, 12 k-points, bands at 7 k-points): 48 s on 32 vCPUs (Intel Xeon).", "r²SCAN single point, 2 runs (76 atoms): 15 s (16 k-points) and 15 s (60 k-points) on 16 vCPUs.", "r²SCAN single point with band energies, 2 runs (76 atoms, 16 k-points): 13 s (bands at 23 k-points) and 26 s (bands at 51 k-points) on 16 vCPUs (AMD EPYC).", "r²SCAN+SOC single point with band energies (76 atoms, 16 k-points, with a search for the band edges over many further k-points): 23 s on 16 vCPUs (AMD EPYC).", "Together these used 50 vCPU-minutes.", "Of these, the runs added for a study of the band edges with spin–orbit coupling (methods run: r²SCAN, r²SCAN+SOC) used 25 vCPU-minutes.", "A calculation may also rest on runs that weren't added for it."]}}